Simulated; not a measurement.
{"formula": "C3H9AsN6O4", "space_group": "P-1", "property": "spin–orbit splittings at the band edges", "method": {"name": "r²SCAN with spin–orbit coupling", "program": "dft", "known_error": "In our tests on 11 semiconductors with no atom heavier than tellurium, r²SCAN's split-off energies were typically 5% under the measured ones (in Carrier and Wei, arXiv:cond-mat/0403409), while its gaps are usually too narrow, and its spin splittings have had only one test against measurement (Sakano et al., arXiv:1205.3005)."}, "notes": ["The bands, and so the gap, were made self-consistent with spin–orbit coupling, with no atom moved.", "The crystal has an inversion, which with time reversal keeps every level twofold, so no band's spins are split.", "Coordinates of k are in the reciprocal axes of the conventional cell.", "The remaining notes are on the crystal's structure and ground state.", "In a crystal of molecules, the gap in r²SCAN+rVV10 was typically 35 to 45% narrower than by G₀W₀ in our tests."], "caution": "The crystal's structure or ground state is in some doubt; see the notes after the results.", "values": {"r²SCAN_gap_without_the_coupling_eV": 4.67, "r²SCAN_gap_with_the_coupling_eV": 4.67, "valence_top_at": "near k = (0.4, 0.29, 0.19)", "conduction_bottom_at": "Γ", "valence_spin_splitting_meV": 0, "valence_spin_splitting_coefficient_α_eV_Å": 0, "conduction_spin_splitting_meV": 0, "conduction_spin_splitting_coefficient_α_eV_Å": 0}, "structure": {"cell": {"a": 4.651, "b": 9.163, "c": 10.312, "alpha": 82.2, "beta": 87.79, "gamma": 82}, "sites": [["C", "2i", 0.0785, 0.3313, 0.3769], ["C", "2i", 0.057, 0.8699, 0.7152], ["C", "2i", 0.2353, 0.8148, 0.5167], ["H", "2i", -0.0608, 0.9049, 0.9018], ["H", "2i", 0.1884, 0.5244, 0.4248], ["H", "2i", 0.1521, 0.7463, 0.127], ["H", "2i", 0.1469, 0.0316, 0.8192], ["H", "2i", 0.2473, 0.2673, 0.2009], ["H", "2i", 0.3083, 0.4804, 0.2739], ["H", "2i", 0.2994, 0.5672, 0.8897], ["H", "2i", 0.3949, 0.7905, 0.3342], ["H", "2i", 0.4805, 0.0666, 0.5942], ["As", "2i", 0.3662, 0.3188, 0.9367], ["O", "2i", 0.1451, 0.1925, 0.9306], ["O", "2i", 0.1847, 0.4871, 0.8699], ["O", "2i", 0.345, 0.708, 0.1724], ["O", "2i", 0.4874, 0.3212, 0.0862], ["N", "2i", 0.105, 0.2437, 0.2795], ["N", "2i", 0.0276, 0.948, 0.815], ["N", "2i", 0.0892, 0.6967, 0.5187], ["N", "2i", 0.2334, 0.4439, 0.3642], ["N", "2i", 0.2303, 0.9018, 0.6132], ["N", "2i", 0.4021, 0.8464, 0.4123]], "relaxed_in": "r²SCAN+rVV10", "starting_structure": "a calculated one from the Materials Cloud three-dimensional crystals database, as copied in the data set Massive Atomic Diversity"}, "ground_state": {"method": "r²SCAN+rVV10", "program": "dft", "energy_above_hull_meV_per_atom": 53, "magnetic_order": "none"}, "notes_on_the_results": {"notes": ["Without the coupling, neither edge is a threefold level that lies clear of the other bands, so no split-off energy is given.", "The remaining notes are on the crystal's structure and ground state.", "The crystal's relaxation moved far from the starting structure."]}, "run_times": {"this_property": ["r²SCAN single point, 2 runs (46 atoms): 8 s (20 k-points) and 21 s (96 k-points) on 16 vCPUs (AMD EPYC).", "r²SCAN single point with band energies, 2 runs (46 atoms, 20 k-points): 11 s (bands at 22 k-points) and 20 s (bands at 69 k-points) on 16 vCPUs (AMD EPYC).", "r²SCAN+SOC single point with band energies (46 atoms, 20 k-points, with a search for the band edges over many further k-points): 31 s on 16 vCPUs (AMD EPYC).", "Together these used 24 vCPU-minutes."]}}